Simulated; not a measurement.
{"formula": "U2Ir2Sn", "space_group": "P4/mbm", "property": "altermagnetism and spin splitting", "method": {"name": "r²SCAN", "program": "dft", "known_error": "Its classing of a given order agreed with a second analysis for all 137 antiferromagnets in our tests, so it is as sure as the calculated order and structure."}, "notes": ["The values leave out spin–orbit coupling.", "The remaining notes are on the crystal's structure and ground state.", "A partly filled 5f shell has several states in r²SCAN, and a calculation can end in one that is up to 0.1 eV per atom above the lowest, with another gap and another ranking of the magnetic orders. In our tests, r²SCAN's volumes for metals with moments on uranium ran from 4% too small to 7% too large.", "The moments on uranium are the spins alone, without the orbital moment, which opposes the spin and is usually as large or larger. The real moments on uranium, and their order, may be quite different, and in many such metals they vanish.", "DFT can miss strong correlation in the 5f bands of uranium, so the real states at the Fermi level may be quite different.", "r²SCAN can give a metal moments that are too large, or that the real one lacks, and can choose the wrong order."], "caution": "The crystal's structure or ground state is in some doubt; see the notes after the results.", "structure": {"cell": {"a": 7.654, "c": 3.615}, "sites": [["U", "4g", 0.1697, 0.6697, 0], ["Ir", "4h", 0.3649, 0.8649, 0.5], ["Sn", "2b", 0, 0, 0.5]], "relaxed_in": "r²SCAN", "starting_structure": "a calculated one from the Materials Project"}, "values": {"is_altermagnet": false, "largest_spin_moment_within_a_sphere_μB": 1.77, "best_other_order_less_best_altermagnet_meV_per_magnetic_atom": -22}, "ground_state": {"method": "r²SCAN", "program": "dft", "energy_above_hull_meV_per_atom": 21, "magnetic_order": "antiferromagnetic"}, "notes_on_the_results": {"notes": ["In the calculated order, spins are opposed in all of the U–U pairs at 3.61 Å and in all at 3.67 Å. The real crystal's pattern can be another.", "It isn't an altermagnet, since a translation takes one spin's atoms to the other's, which makes the two spins' bands the same at every k-point. Of the orders that were searched, the best altermagnet lies 22 meV per U higher. That compares the best order of each sort on the structure and k-points of the search's rougher runs, and so leaves out what each gains by relaxing.", "The remaining notes are on the crystal's structure and ground state.", "In its magnetic order, a distortion shifts atoms by up to 0.01 Å, which is averaged out in the structure that is given."]}}